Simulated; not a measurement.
{"formula": "CuNb3O8", "space_group": "P2_1/c", "property": "the gap and the moments in a hybrid functional", "method": {"name": "a hybrid functional, starting from the crystal as relaxed in r²SCAN", "program": "dft", "settings": {"hybrid": "PBE0"}, "run_in": "PBE0", "as_run": ["The DFT code calculated the crystal as relaxed in r²SCAN, with no atom moved, in PBE0, which has 25% exact exchange at every range, with the rest of exchange and correlation from PBE."], "in_general": "Bands and any moments are made self-consistent in the hybrid from the ground state's magnetic order, with atoms held and without spin–orbit coupling. The less a crystal screens, the more exact exchange it needs. In our tests against 125 nonmagnetic solids' measured gaps, HSE06 was mostly nearer where PBE0 gave under 5 eV, which averaged 0.5 too wide. PBE0 was nearer above. Beyond 6.5 eV both fell short. The DFT code gives the levels and the moments, and our own scripts find the band edges among them."}, "notes": ["The DFT code calculated the crystal as relaxed in r²SCAN, with no atom moved, in PBE0, which has 25% exact exchange at every range, with the rest of exchange and correlation from PBE."], "values": {"band_gap_by_PBE0_in_eV": 2.5}, "structure": {"cell": {"a": 7.523, "b": 5.047, "c": 15.314, "beta": 107.35}, "sites": [["Cu", "4e", 0.2409, 0.244, 0.0801], ["Nb", "4e", 0.0164, 0.7448, 0.1645], ["Nb", "4e", 0.2478, 0.7494, 0.4242], ["Nb", "4e", 0.4911, 0.2378, 0.3324], ["O", "4e", 0.0032, 0.0692, 0.0987], ["O", "4e", 0.0849, 0.581, 0.7844], ["O", "4e", 0.1475, 0.0734, 0.4527], ["O", "4e", 0.2349, 0.6025, 0.1549], ["O", "4e", 0.2782, 0.0781, 0.8452], ["O", "4e", 0.3507, 0.6028, 0.5387], ["O", "4e", 0.416, 0.0724, 0.2182], ["O", "4e", 0.4585, 0.5737, 0.8995]], "relaxed_in": "r²SCAN", "starting_structure": "a calculated one from the Materials Project"}, "notes_on_the_results": {"notes": ["Band gap (PBE0): 2.50 eV, indirect, from the zone-boundary point k = (0.5, 0.5, −0.5) to a point near k = (0, 0.25, 0). The least direct gap is 2.58 eV, at a point near k = (0, 0.36, 0). r²SCAN's own gap is 0.85 eV, and its least direct gap is 0.93 eV. Here k is in the reciprocal axes of the conventional cell."]}, "run_times": {"this_calculation": ["PBE0 single point (48 atoms, 32 k-points): 96 s on 32 vCPUs (Intel Xeon).", "PBE0 single point with band energies (48 atoms, 32 k-points, bands at 6 k-points): 83 s on 32 vCPUs (AMD EPYC).", "Together these used 95 vCPU-minutes."]}}